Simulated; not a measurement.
{"formula": "CaMgSi2", "space_group": "Pnma", "property": "plasma frequency and Fermi velocity", "method": {"name": "r²SCAN", "program": "The DFT code and BoltzTraP2 26.3.1", "known_error": "In our tests on 28 metals, its plasma frequencies missed the measured ones by 13% in the median and were mostly too high, most of all in the magnets Fe and FeSn, at 1.7 and 2.6 times the measured."}, "notes": ["BoltzTraP2 interpolated the bands from 1950 irreducible k-points. The sums over the Fermi surface are at 300 K, without spin–orbit coupling. The plasma frequency is Drude's, unscreened. All electrons are taken to have one mean free path λ, which isn't calculated. Correlations that make electrons heavier are left out."], "values": {"plasma_frequency_eV": 2.14, "rms_fermi_velocity_1e5_m_per_s": 4.42, "resistivity_times_mean_free_path_1e-16_ohm_m2": 51.2, "lowest_plasma_frequency_eV": 2.06, "highest_plasma_frequency_eV": 2.22, "resistivity_times_mean_free_path_along_best_axis_1e-16_ohm_m2": 44.5, "resistivity_times_mean_free_path_along_worst_axis_1e-16_ohm_m2": 58.0}, "structure": {"cell": {"a": 6.792, "b": 4.399, "c": 11.263}, "sites": [["Ca", "4c", 0.1426, 0.25, 0.1512], ["Mg", "4c", 0.1455, 0.25, 0.4434], ["Si", "4c", 0.0307, 0.25, 0.6671], ["Si", "4c", 0.1772, 0.25, 0.8585]], "relaxed_in": "r²SCAN", "starting_structure": "a calculated one from the Alexandria database"}, "ground_state": {"method": "r²SCAN", "program": "dft", "energy_above_hull_meV_per_atom": 27, "magnetic_order": "none"}, "notes_on_the_results": {"notes": ["The plasma frequency is 2.22 eV along c, 2.12 along a and 2.06 along b, with a root mean square of 2.14. On their own k-mesh, these sums have 0.19 states per eV and atom at the Fermi level.", "The resistivity times λ is 44.5 × 10⁻¹⁶ Ω m² along c, 53.0 along a and 58.0 along b, with a harmonic mean of 51.2."]}, "run_times": {"this_property": ["r²SCAN single point with band energies, 10 runs (16 atoms, 140 k-points): from 11 s (bands at 320 k-points) to 36 s (bands at 975 k-points) on 16 vCPUs (AMD EPYC), summing to 3.6 min.", "BoltzTraP2, band interpolation and Boltzmann transport, 5 runs (16 atoms): from 3 s (8 bands, 48 irreducible k-points) to 26 s (10 bands, 1,950 irreducible k-points) on 4 vCPUs, summing to 44 s.", "Together these used 60 vCPU-minutes."]}}